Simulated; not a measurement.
{"step": "Si2Cl6* → SiCl2SiCl3* + Cl*", "covered_by": "N(CH3)2*, 4 in the cell, or 3.2 a nm²", "face": "tetragonal MoSi₂(112)", "about": "Part of a network of reactions for the thermal atomic layer deposition of MoSi2 on itself. The slab was cut from the crystal at rev-vdW-DF2's lattice (a = 3.215, c = 7.867 Å), and is 8.3 Å thick, with its lowest 57% of atoms held and Si outermost. In rev-vdW-DF2 it had the lowest surface energy of 19 endings of 9 low-index faces that aren't polar, each in its smallest cell, at chemical potentials midway between those of the film's equilibria with its two neighbouring solids. In rev-vdW-DF2's tests of this slab with Cl, CO and an adatom, a finer k-mesh than the energies' moved an energy of adsorption by up to 0.02 eV (1.8%), a wider cell (where the site was the same) by 0.03 eV (2.3%), and more held layers by 0.09 eV (7.4%), where the percentages are of those energies' mean size. Its outer atoms shift off their symmetric places, in patterns that lie within 0.02 eV a cell of one another. The film is taken to be this form of the crystal, though it may grow in another, or be amorphous.", "method": "Plane-wave PAW DFT in our DFT code. rev-vdW-DF2 made the structures and vibrations, from starts that learned potentials proposed, and r²SCAN+rVV10, optB88-vdW and RPBE are single points on those structures. optB88-vdW is close kin to rev-vdW-DF2, so their agreement shows little. RPBE has no dispersion, so it binds large fragments too weakly, to the slab and to each other. A star marks what is adsorbed. Energies are electronic, with no zero-point energy unless they say so. PET-MAD ran with D3 dispersion. The slab is Mo24Si60, with its lowest 48 atoms held, in a cell of 1.24 nm² by 30 Å, with a dipole correction. Its k-mesh is 2×2 shifted for structures and 3×3 for energies, which are extrapolated from a Gaussian smearing of 0.2 eV. Each energy had a search for lower electronic states. rev-vdW-DF2's also tested for a magnet, and the other methods have spin only where it found one. In a bond or a structure the slab's atoms are marked (s) and the layer's (l), and z is from the slab's highest atom under the layer alone. Atoms count as bonded within 1.22 times the sum of their covalent radii plus 0.1 Å, and hollows of different stacking aren't told apart. Wavenumbers are with the slab held still, so by the reduced mass the stretch of a bond to one of its atoms is too low, by up to about half where that atom is much the lighter. The layer is held still too, so the stretch of a heavy atom's bond to one of its light atoms can be several times too low. The layer's copies are spectators, and whatever the equation names is added to them. Every structure has that same count, which stay whole on the slab but are arranged anew, and its energy is taken against the layer alone, as its own search arranged it, which needn't be the lowest way. What is added can squeeze the spectators into the rest of a small cell, which can cost more than on a wide face at this coverage. Only a metal atom that is added, bare or in a complex, may bond to spectators, and not if one of its ligands is their like. Any other bond to one counts as another species, and so as another step. Whether such a layer would form, or last at a process's temperature, isn't tested here. Each reactant and product is at its lowest found, in a cell of its own with the whole layer. But Si2Cl6* was sought by landing the free molecule, so a lower form may lie behind a barrier. A path may pass through such a form, and the values still count from the given one.", "the_layer_alone_in_rev-vdW-DF2": {"copies_by_their_bonds": {"N to 1 Si": 4}}, "search": "The learned potential PET-MAD began 18 scans and 40 guesses with the bonds half made, tried tops in 112 further arrangements of the spectators, and refined the lowest. DFT tried 3 of its lowest paths, and a lower one may exist. Moves between sites, of the spectators too, are taken to be faster than the step.", "known_errors": ["Against 15 barriers of small molecules on Ru, Rh, Ir and NiAl, derived from measurements (three are those of functionals that match molecular beams, one of them RPBE), the mean absolute error was 0.41 eV (46% of the mean size) in rev-vdW-DF2, 0.50 (55%) in r²SCAN+rVV10, 0.35 (39%) in optB88-vdW and 0.16 (18%) in RPBE. On average rev-vdW-DF2 put the 7 from the gas 0.56 eV (77%) too low, the 5 splittings on the surface 0.29 eV (31%) too low and the 3 recombinations 0.28 eV (22%) too high. In rev-vdW-DF2, 29 differences between them of over 0.2 eV (0.87 on average) were 58% off, and 86% had the right sign. So rev-vdW-DF2 missed our pass mark (0.2 eV and 25%, with differences under 50% off and 85% right in sign). RPBE met it. Trends between faces are barely tested. No measured case had a halogen, a precursor or a large ligand, or was on Mo or a silicide.", "That check is of clean faces. Among spectators only two values were checked, water's binding among O on Ru and CO's barrier to burning among O on Rh (with 0.44 of a layer, against the measured 0.5), and the mean absolute error was 0.18 eV (20% of the mean size) in rev-vdW-DF2, 0.33 (37%) in r²SCAN+rVV10, 0.18 (21%) in optB88-vdW and 0.27 (30%) in RPBE. These are too few for a pass.", "A lower arrangement may exist. A fragment that is no step's reactant has seldom had such a start.", "Of 161 random states and tops on covered faces, a search twice as long from another seed found one lower by over 0.1 eV for 29 (18%), by 1.12 eV at most, and only a higher one for 25. It found one for 1 of the 2 that had none.", "In 14 random cases with no spin in the narrower cells, VASP's r²SCAN+rVV10 gave the saddles' heights over their two ends within 0.008 eV of this program's on average (1.0% of their mean size), and 0.04 eV at worst."], "outcome": "The top is a saddle that was converged on DFT's forces, with a negative curvature along its mode. DFT relaxations from its two sides gave the structures before and after it. Those could stop at 0.05 eV/Å, so either may be a shelf and no true minimum.", "top_above_the_reactants_eV": {"covered": {"rev-vdW-DF2": 0.87, "r²SCAN+rVV10": 1.03, "optB88-vdW": 0.86, "RPBE": 1.02, "range": "0.17 eV, 18% of their mean size (0.17 eV without RPBE)"}, "clean": {"rev-vdW-DF2": 0.31, "r²SCAN+rVV10": 0.45, "optB88-vdW": 0.3, "RPBE": 0.79}}, "top_above_the_free_molecule_eV": {"covered": {"rev-vdW-DF2": 0.29, "r²SCAN+rVV10": 0.42, "optB88-vdW": 0.05, "RPBE": 1.34, "range": "1.29 eV, 246% of their mean size (0.37 eV without RPBE)", "signs": "agree"}, "clean": {"rev-vdW-DF2": -0.27, "r²SCAN+rVV10": -0.15, "optB88-vdW": -0.43, "RPBE": 1.16}}, "rates": {"about": "By transition-state theory, at kT/h over the highest in free energy of the top and the two sides, with no tunnelling, diffusion or count of equivalent paths. Where two fragments meet, a constant is per site, and is to be multiplied by both coverages. The adsorbate's atoms vibrate harmonically on a rigid slab, with imaginary modes and those under 50 cm⁻¹ raised to that, which understates the entropy of what is loosely bound. They leave out the layer's own vibrations and the entropy of its arrangements. The products apart have no energy here, so no rise to them is counted.", "°C": [200, 300, 400], "forward": {"rev-vdW-DF2_zero_point_change_to_the_top_eV": -0.05, "rev-vdW-DF2_prefactor_over_the_top_at_300_°C_per_s": "8.9e+12", "log10_rate_constant_per_s": {"rev-vdW-DF2": [4.1, 5.7, 6.8], "r²SCAN+rVV10": [2.4, 4.3, 5.7], "optB88-vdW": [4.3, 5.8, 6.9], "RPBE": [2.6, 4.5, 5.8], "range": [1.9, 1.5, 1.2], "range_without_RPBE": [1.9, 1.5, 1.2]}}, "from_the_gas": {"about": "Of an ideal gas that is trapped at every collision, and then either leaves or takes this step, on 15 sites a nm². It assumes a free way to where the path begins, which may be a ready hole in the layer, so the real chance may be orders of magnitude lower.", "collisions_per_site_and_s_at_10_Pa": [4900.0, 4500.0, 4100.0], "log10_chance_per_collision_if_the_way_in_is_free": {"rev-vdW-DF2": [-7.3, -6.6, -6.0], "r²SCAN+rVV10": [-8.7, -7.7, -7.0], "optB88-vdW": [-4.7, -4.4, -4.2], "RPBE": [-18.5, -15.8, -13.9], "range": [13.8, 11.4, 9.7], "range_without_RPBE": [4.0, 3.3, 2.8]}}}, "in_rev-vdW-DF2": {"apart": {"Si2Cl6*": "it lies clear of the slab"}, "along_the_path": {"before": {"eV_against_the_top_on_the_structures_mesh": -0.84, "parting_Si2–Cl3_Å": 2.05, "bonded": "it lies clear of the slab"}, "top": {"eV_against_the_top_on_the_structures_mesh": 0.0, "parting_Si2–Cl3_Å": 2.69, "bonded": "Cl to 1 Si"}, "after": {"eV_against_the_top_on_the_structures_mesh": -0.18, "parting_Si2–Cl3_Å": 3.63, "bonded": "Cl to 1 Si"}}, "at_the_top": {"bonds_to_the_slab_Å": {"Cl3–Si(s)": [2.26]}, "own_bonds_Å": {"Cl1–Si2": 2.1, "Si2–Cl3": 2.69, "Si2–Cl4": 2.11, "Si2–Si5": 2.39, "Si5–Cl6": 2.07, "Si5–Cl7": 2.06, "Si5–Cl8": 2.06}, "bader_charge_e": -0.79, "bader_charges_e": {"Cl1": -0.72, "Si2": 1.48, "Cl3": -0.67, "Cl4": -0.73, "Si5": 2.01, "Cl6": -0.73, "Cl7": -0.71, "Cl8": -0.72}, "work_function_eV": {"the_layer_alone": 3.81, "with_it": 4.98}, "moment_of_the_cell_μB": 0.57, "wavenumbers_cm-1": "63i 8 16 24 28 38 46 58 70 82 117 119 124 149 168 174 189 224 323 427 488 506 543 553", "to_the_nearest_spectators_Å": ["Cl3–H(l) 2.86", "Cl3–H(l) 2.99", "Cl4–H(l) 3.03"], "structure_Å": "Cl1 0.00 0.00 5.32; Si2 -1.23 -1.43 4.39; Cl3 -2.15 -0.28 2.15; Cl4 0.11 -2.79 3.49; Si5 -2.08 -2.61 6.29; Cl6 -3.34 -4.13 5.65; Cl7 -0.68 -3.44 7.54; Cl8 -3.23 -1.28 7.36; Si(s) -2.32 -0.13 -0.10; H(l) 0.25 1.27 2.07; H(l) -4.91 -1.40 1.88; H(l) 2.17 -0.74 2.62"}}, "notes": ["On the clean face, the saddle's mode hardly changes the reacting Cl–Si distance, so it's mainly another motion, such as a turn, a slide or an approach to the slab.", "The two faces' tops are bound in unlike ways, so their difference includes a change of path.", "In RPBE the reactant lies above the free molecule at this structure, so barriers and rates from that state mean little there."], "doubts": ["Some of these results are doubtful; see the notes after them."], "notes_on_the_results": {"doubts": ["Past the top one product has yet to bond to the surface. DFT didn't follow the rest of the way, so the barrier may be too low."]}, "run_times": ["a search for a fragment's layers with the learned potential PET-MAD (165 atoms): 3,953 s on 16 vCPUs (AMD EPYC).", "anneals by molecular dynamics, and relaxations with a learned potential, and not DFT (120 atoms): 122 s on one shared H100.", "relaxations with a learned potential, and not DFT (120 atoms): 3 s on one shared H100.", "rev-vdW-DF2 relaxation of a slab in our DFT code, 4 runs (120 atoms): 144 to 328 s each on 16 vCPUs (AMD EPYC).", "rev-vdW-DF2 single point on a slab in our DFT code, with a search for lower electronic states, 4 runs (120 to 128 atoms): 85 to 1,522 s each on 16 vCPUs (AMD EPYC, Intel Xeon).", "a search for a fragment's poses with the learned potential PET-MAD (92 atoms): 610 s on 16 vCPUs (AMD EPYC).", "a search for a step's saddles with the learned potential PET-MAD, 2 runs (92 to 128 atoms): 1,423 to 3,212 s each on 16 vCPUs (AMD EPYC, Intel Xeon).", "a search for a fragment's poses among spectators with the learned potential PET-MAD (128 atoms): 542 s on 16 vCPUs (AMD EPYC).", "rev-vdW-DF2 search for a saddle and its ends in our DFT code, with the learned potential PET-MAD choosing the steps (128 atoms): 925 s on 16 vCPUs (AMD EPYC).", "r²SCAN+rVV10 single point on a slab in our DFT code, with a search for lower electronic states (120 atoms): 159 s on 16 vCPUs (AMD EPYC).", "optB88-vdW single point on a slab in our DFT code, with a search for lower electronic states (120 atoms): 51 s on 16 vCPUs (Intel Xeon).", "RPBE single point on a slab in our DFT code, with a search for lower electronic states (120 atoms): 140 s on 16 vCPUs (Intel Xeon).", "r²SCAN+rVV10 single point on a slab in our DFT code, with a search for lower electronic states (128 atoms): 380 s on 32 vCPUs (Intel Xeon).", "optB88-vdW single point on a slab in our DFT code, with a search for lower electronic states (128 atoms): 201 s on 32 vCPUs (AMD EPYC).", "RPBE single point on a slab in our DFT code, with a search for lower electronic states (128 atoms): 187 s on 32 vCPUs (Intel Xeon).", "rev-vdW-DF2 force constants of an adsorbate by finite differences in our DFT code, 2 runs (128 atoms): 610 to 1,241 s each on 16 vCPUs (AMD EPYC, Intel Xeon)."]}